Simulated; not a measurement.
{"formula": "Sr2GdNbO6", "space_group": "P2_1/c", "property": "band gap and magnetic moments under pressure", "method": {"name": "r²SCAN, from cells of slightly less and more volume with the shape and atoms relaxed, at 0 K", "program": "dft", "known_error": "In our tests of r²SCAN on nine mostly stiff crystals without moments, the gap's dE/d ln V was on average 1.0 eV from the measured one and its dE/dP 7 meV per GPa, though a soft crystal's error per GPa can be many times that, and those tests say nothing of a magnet's slopes."}, "notes": ["The remaining notes are on the crystal's structure and ground state.", "In a wide-gap oxide of Ti, V, Nb, Ta, Mo or W, the gap in r²SCAN is typically 0 to 15% below the measured edge of absorption, by our tests.", "r²SCAN can choose the wrong magnetic order, or give one to a crystal that really has none."], "caution": "Some of these results are doubtful; see the notes after them.", "values": {"gap_slope_with_pressure_meV_per_GPa": -1.0, "gap_slope_with_log_volume_eV": 0.14, "least_direct_gap_slope_with_log_volume_eV": 0.14, "log_moment_slope_with_log_volume": 0.02, "hydrostatic_bulk_modulus_GPa": 144}, "structure": {"cell": {"a": 5.83, "b": 5.935, "c": 10.116, "beta": 124.95}, "sites": [["Sr", "4e", 0.2592, 0.0407, 0.7494], ["Gd", "2a", 0, 0, 0], ["Nb", "2d", 0.5, 0, 0.5], ["O", "4e", 0.1809, 0.0283, 0.2678], ["O", "4e", 0.2696, 0.6927, 0.0438], ["O", "4e", 0.3593, 0.2255, 0.0488]], "relaxed_in": "r²SCAN", "starting_structure": "a calculated one from the Open Quantum Materials Database"}, "ground_state": {"method": "r²SCAN", "program": "dft", "energy_above_hull_meV_per_atom": 0, "band_gap_eV": 3.57, "magnetic_order": "ferromagnetic", "kind_of_order_is_decided_in_this_method": false}, "notes_on_the_results": {"notes": ["With 2% less and more volume (steps of 0.02 in ln V), and the shape and atoms relaxed, in the same magnetic order, the pressure changes by +3.01 and −2.76 GPa, which is a bulk modulus of 144 GPa. Each 1% of volume changes a by 0.32%, b by 0.33% and c by 0.33%, and the angles too.", "The r²SCAN gap changes by −6 meV when squeezed and by 0 meV when stretched, so dE/d ln V is 0.14 eV and dE/dP is −1.0 meV per GPa. The two sides differ, so that slope is rough.", "The gap stays direct, so the least direct gap has nearly the same slope.", "The integral of the spin density's size, which is 0.71 μB per atom, changes by −0.04% when squeezed and by +0.04% when stretched, so d ln m/d ln V is 0.02. The net moment doesn't change.", "A slope of under 1 eV in the volume is within the method's error, so even its sign is unsure.", "The remaining notes are on the crystal's structure and ground state.", "Learned potentials relaxed some other structures of this formula and put them higher, and DFT didn't calculate them, so one may still be lower.", "The magnetic order is undecided, since the lowest states are too close to rank with confidence.", "The gap depends on the order: in r²SCAN and on the same k-points, another state, with opposed spins and no net moment, has a gap that is 0.17 eV wider."]}, "run_times": {"this_property": ["r²SCAN relaxation in a fixed cell, 7 runs (20 atoms, 150 k-points, spin-polarised): from 26 s (1 step) to 60 s (4 steps) on 16 vCPUs (AMD EPYC), summing to 4.8 min.", "r²SCAN single point with band energies, 3 runs (20 atoms, 150 k-points, bands at 59 k-points, spin-polarised): 23 to 37 s each on 16 vCPUs (AMD EPYC), summing to 92 s.", "Together these used 1.7 vCPU-hours."]}}